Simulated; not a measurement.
{"formula": "BiFeCr2O8", "space_group": "C2/m", "property": "magnetic ground state among collinear orders", "method": {"name": "r²SCAN+U (U = 2.5 eV on Fe and 1 eV on Cr)", "program": "dft", "known_error": "On oxides and halides with a U in our tests, it told rightly whether a magnet has a net moment or is an antiferromagnet in 158 of 184, missed measured ordered moments by 0.3 μB on average, and gave an order to 10 of 11 that really have none. Its competing phases and elements may have used any of our builds. Put on one zero, their energies agreed within 0.13 meV per atom in nine of ten, but about one magnetic run in fifty ended in another state."}, "notes": ["The moments are spins alone, and a site's is that within a sphere whose radius is about 0.4 of its atom's shortest bond.", "A label such as O1 counts that element's sites, in the structure's order.", "The values with spin–orbit coupling rest on a further run, with no atom moved and the spins started along c. All the others leave it out.", "In our tests on oxides, the gap in r²SCAN with a U missed measured ones by 0.5 eV on average, and was about as often too wide as too narrow."], "caution": "Some of these results are doubtful; see the notes after them.", "values": {"magnetic_order": "ferrimagnetic", "kind_of_order_is_decided_in_this_method": true, "net_moment_μB_per_formula_unit": 1.0, "magnetisation_T": 0.09, "site_moments_μB": {"Fe": 3.96, "Cr": -1.72, "O1": 0.22, "O2": 0.06, "O3": 0.1}, "with_spin_orbit": {"sizes_of_spin_moments_μB": {"Fe": 3.95, "Cr": 1.72, "O": {"from": 0.06, "to": 0.22}}, "net_spin_moment_μB_per_formula_unit": 1.0}, "without_it_on_the_same_k_points": {"sizes_of_spin_moments_μB": {"Fe": 3.96, "Cr": 1.73, "O": {"from": 0.06, "to": 0.22}}, "net_spin_moment_μB_per_formula_unit": 1.0}, "list_of_orders": [{"order": "the ground state's order (spins opposed in none of the Cr–Cr pairs at 2.92 Å, none at 3.20 Å, all of the Cr–Fe pairs at 3.52 Å and all at 3.56 Å)", "energy_meV_per_magnetic_atom": -42}, {"order": "spins opposed in none of the Cr–Cr pairs at 2.92 Å, all at 3.20 Å, all of the Cr–Fe pairs at 3.52 Å and all at 3.56 Å", "energy_meV_per_magnetic_atom": -30}, {"order": "spins opposed in none of the Cr–Cr pairs at 2.92 Å, none at 3.20 Å, all of the Cr–Fe pairs at 3.52 Å and none at 3.56 Å", "energy_meV_per_magnetic_atom": -24}, {"order": "spins opposed in all of the Cr–Cr pairs at 2.92 Å, none at 3.20 Å, all of the Cr–Fe pairs at 3.52 Å and half at 3.56 Å", "energy_meV_per_magnetic_atom": -2.5}, {"order": "parallel spins", "energy_meV_per_magnetic_atom": 0}]}, "structure": {"cell": {"a": 6.575, "b": 6.484, "c": 6.102, "beta": 91.35}, "sites": [["Bi", "2a", 0, 0, 0], ["Fe", "2c", 0, 0, 0.5], ["Cr", "4i", 0.4956, 0, 0.7382], ["O", "4i", 0.3171, 0, 0.5068], ["O", "4i", 0.32, 0, 0.0035], ["O", "8j", 0.002, 0.2061, 0.7378]], "relaxed_in": "r²SCAN+U (U = 2.5 eV on Fe and 1 eV on Cr)", "starting_structure": "a calculated one from the Alexandria database"}, "ground_state": {"method": "r²SCAN+U", "program": "dft", "energy_above_hull_meV_per_atom": 118}, "notes_on_the_results": {"notes": ["By their coarse meshes of k-points, the list's energies can be several meV off.", "Spins are parallel out to 3.19 Å, and opposed in all of the Cr–Fe pairs at 3.54 Å and in all at 3.55 Å.", "This is the lowest state found from 19 collinear starts. The list's distances and energies, per Fe or Cr atom, are from rougher runs with fewer k-points, on the structure relaxed from parallel spins. With the two compared states relaxed and with the full k-points, this state lies 46 meV per Fe or Cr atom below parallel spins. The list leaves out further states, from −18.2 up.", "The electrons with a U may settle in several states, and this is the lowest that a search found in this cell."]}}